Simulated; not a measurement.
{"formula": "CrNi2Ir", "space_group": "I-4m2", "property": "surface energy and work function", "of": {"face": "(1 0 1)", "terminations": ["Ni, with Ni at 0.81 Å and Ir at 1.62 Å beneath it as cut", "Cr, with Ir at 0.81 Å beneath it as cut"]}, "method": {"name": "r²SCAN on a slab", "program": "dft", "known_error": "In our r²SCAN tests on four faces of Fe and Ni, work functions were 0.25 to 1.0 eV too low, and Fe's mean surface energy matched measurement; other magnets' are untested."}, "notes": ["The slab was started in the crystal's magnetic order, and no other was tried at the face.", "The surface stress is rough: in our test on one face of a metal, it went from 0.8 to 1.9 N/m with the mesh and the thickness.", "The moments are sizes, for each element's outermost atoms, however deep those lie. Each is within a sphere whose radius is about 0.4 of its atom's shortest bond, so a change in that bond at the face changes the value by that alone.", "The cut breaks 33.9 Cr–Ni (2.56 to 2.57 Å), 20.4 Ni–Ir (2.56 to 2.57 Å), 6.8 Cr–Ir (2.57 Å) and 6.8 Ni–Ni (2.57 Å) bonds per nm², for the two new faces together.", "The slab's two sides differ, so its energy and stress are their means, and any pair of numbers is in the order of the terminations.", "The slab is bare and stoichiometric. A learned potential (PET-OMat) chose its cut and starting positions, from which r²SCAN relaxed it, with its middle held. A reconstruction may have been missed, and no other thickness was tried.", "The values leave out spin–orbit coupling.", "The remaining notes are on the crystal's structure and ground state.", "r²SCAN puts the magnetic metals Cr, Fe and Co too low in energy beside many of their compounds, so one that has been made can seem unstable, most of all where that element is among its competing phases.", "r²SCAN can give a metal moments that are too large, or that the real one lacks, and can choose the wrong order."], "structure": {"cell": {"a": 3.621, "c": 7.285}, "sites": [["Cr", "2a", 0, 0, 0], ["Ni", "2b", 0, 0, 0.5], ["Ni", "2c", 0, 0.5, 0.25], ["Ir", "2d", 0, 0.5, 0.75]], "relaxed_in": "r²SCAN", "starting_structure": "a calculated one from the Alexandria database", "slab": {"atoms": 32, "thickness_A": 13.0, "surface_cell": {"a": 4.45, "b": 6.79, "gamma": 102.8}}}, "values": {"mean_surface_energy_J_per_m2": 2.66, "work_function_eV": [4.44, 4.1], "mean_tensile_surface_stress_averaged_over_directions_N_per_m": 1.5, "outer_atoms_move_out_from_slab_middle_A": [{"Ni": -0.15}, {"Cr": 0.0}], "moment_within_spheres_of_topmost_atoms_μB": [{"Ni": 0.86, "Cr": 2.21}, {"Ni": 0.63, "Cr": 3.25}], "their_moment_within_spheres_in_the_crystal_μB": [{"Ni": 0.0, "Cr": 2.25}, {"Ni": 0.5, "Cr": 2.25}]}, "ground_state": {"method": "r²SCAN", "program": "dft", "energy_above_hull_meV_per_atom": 42, "magnetic_order": "antiferromagnetic"}, "notes_on_the_results": {"notes": ["Another cut of this face gives 2.75 J/m², as the mean of its two sides."]}, "run_times": {"this_property": ["The learned potential PET-OMat, first guess at the structure, which DFT may not use (8 atoms): 8 s on 4 vCPUs (AMD EPYC).", "The learned potential PET-OMat, screening and relaxations of candidate slabs, 3 runs (at most 96 atoms): from 19 s (1 face) to 2.3 min (13 faces) on 16 vCPUs, summing to 3.5 min.", "r²SCAN relaxation in a fixed cell, 4 runs (spin-polarised, cell with vacuum, 5 steps): from 2.2 min (24 atoms, 72 k-points) to 3.9 min (32 atoms, 54 k-points) on 16 vCPUs, summing to 13 min.", "r²SCAN single point, 7 runs (spin-polarised): from 38 s (8 atoms, 2,178 k-points) to 3.4 min (32 atoms, 104 k-points, cell with vacuum) on 16 vCPUs (AMD EPYC), summing to 14 min.", "Together these used 8.2 vCPU-hours.", "These runs were for 4 cuts of its faces together."]}}